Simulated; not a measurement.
{"material": "amorphous Ca₂Sm₂O₅ on GaN", "family": "amorphous insulators on GaN and silicon carbide", "design": {"channel": "GaN", "host": "Ca", "guest": "Sm", "share": 0.5, "nitrogen": 0}, "what": "band alignment of amorphous Ca₂Sm₂O₅ on GaN(0001)", "method": "The line-up is the mean of 10 stacks in r²SCAN, and the insulator's edges are the median of 6 vibrating cells in dielectric-dependent PBE0. All were quenched with the learned potential PET-MAD. The channel's edges are HSE06's, with spin–orbit coupling. The code is our DFT code, but for the channel's lattice and spin–orbit shift and the permittivity, which are VASP's. The interfaces are abrupt, with no interlayer. A stack has a gap if r²SCAN gives it over 0.3 eV at its one k-point. The others are averaged in, and the barriers are unsound if they are the majority. The optical permittivity is from r²SCAN in VASP.", "check_against_measurements": {"summary": "Barriers for holes were compared with 18 photoemission values from three groups, mostly of simple oxides on GaN. A change of insulator within one group's values was 0.63 eV off, against 1.03 eV for predicting no change, but among the metal oxides alone it was hardly better than predicting no change. Barriers for electrons failed the same check (1.6 eV off, no better than no change), and oxynitrides, the interface's own dipole and the other properties are unchecked.", "properties": {"barrier for holes": {"bar": "missed, with an error in a change of 0.63 eV, where 0.5 was allowed and predicting no change gives 1.03", "least_change_taken_as_resolved": "0.65 eV"}}, "failed": {"barrier for electrons": "an error in a change of 1.63 eV, against a bar of 0.50 and 1.60 for predicting no change"}}, "known_limit": "Against 12 measured cases on GaN and SiC, ten of this method's conduction edges were within about 0.8 eV, as often high as low. MgO's was about 3 eV too low, and that of an oxide of Al and Ti 1.5 eV too high. So a change in the barrier for electrons between insulators was no better than predicting none. Where our DFT code holds a lanthanide's 4f shell in the core, it uses pslibrary's PAW files with an added f projector. That projector was set by agreement with VASP, so a repeat in VASP isn't wholly independent.", "caveats": ["The learned potential treated Sm as Y. DFT has Sm with its 4f shell in the core, so the edges leave out any 4f levels.", "By our own rule, a cell is partly crystallised if its cations' strongest Bragg peak is over half a perfect crystal's. Glassy ones have 0.15 to 0.4 of it, and some lie between.", "The hybrid's gaps of these glasses can miss those of real films by about 2 eV either way. Silica's is 9.9 eV against a measured 8.9 (Afanas'ev and Stesmans, 2000), and MgO's barriers on GaN are 2.3 eV for holes and 0.1 for electrons, against a measured 1.2 and 2.8 (Supardan and colleagues, 2019)."], "percent_of_stacks_with_a_gap": 100.0, "channel_gap_ev": 3.154, "values": {"electron_barrier_ev": 1.118, "hole_barrier_ev": 0.616, "insulator_gap_ev": 4.889, "density_g_cm3": 5.015, "optical_permittivity": 3.541}, "standard_errors_of_sampling": {"electron_barrier_ev": 0.149, "hole_barrier_ev": 0.099, "insulator_gap_ev": 0.114, "density_g_cm3": 0.063, "optical_permittivity": 0.024}, "partly_crystallised_but_counted_with_the_rest": {"stacks": "4 of 10", "cells_of_the_glass": "1 of 6"}, "definitions": "The barrier for holes is the channel's valence edge less the insulator's, and that for electrons is the insulator's conduction edge less the channel's. By our own rule, the glass's valence edge passes over one filled level for every 20 anions, which in oxides usually puts it 0.2 to 0.7 eV under the highest, and with nitrogen can put it further. Its conduction edge passes over up to as many empty levels that are spread over fewer than ten atoms.", "run_times": ["r²SCAN and HSE06 on the channel's crystal in our DFT code (4 atoms): 11 s on 16 vCPUs (Intel Xeon).", "melt, quench and vibrations of the glass with PET-MAD, 6 runs (99 atoms): 1,179 to 1,565 s each on 4 vCPUs (AMD EPYC).", "r²SCAN relaxation of the glass in our DFT code, 6 runs (99 atoms): 153 to 1,030 s each on 16 vCPUs (AMD EPYC, Intel Xeon).", "levels of the glass in our DFT code, once with HSE06 and twice with dielectric-dependent PBE0, 6 runs (99 atoms): 249 to 1,017 s each on 16 vCPUs (AMD EPYC, Intel Xeon).", "melt and quench of the insulator on the channel with PET-MAD, 10 runs (285 atoms): 879 to 1,472 s each on 16 vCPUs (AMD EPYC, Intel Xeon).", "r²SCAN relaxation of the stack in our DFT code, 10 runs (375 atoms): 593 to 1,006 s each on 16 vCPUs (AMD EPYC, Intel Xeon)."]}